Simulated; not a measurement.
{"formula": "PbSb2Te4", "space_group": "R-3m", "property": "large polarons", "method": {"name": "r²SCAN+rVV10, by Fröhlich's model and Feynman's solution of it, from the band masses, the Born charges and the vibrations at Γ, with the response to a field in r²SCAN", "program": "dft", "known_error": "In our tests on six simple semiconductors and halides, the electrons' coupling lay within 20% of the value that follows from measurements in five (listed by Devreese, arXiv:cond-mat/0004497) and was half of it in CuCl (whose measured phonon we took from memory), and holes, edges of d or f bands and compounds of Pb, Bi or Po weren't tested."}, "notes": ["Spin–orbit coupling is left out. Where an edge is made of the levels of Pb or Sb or Te, other than s levels, it can change that carrier's mass severalfold, and the other values change with the mass.", "Masses are in electron masses, at the polar phonons' energy from each band edge, and α is the Fröhlich coupling. The model leaves out short-range forces, which can trap a carrier whatever its α.", "Here k is in the reciprocal vectors of the cell that is given.", "The remaining notes are on the crystal's structure and ground state.", "Without spin–orbit coupling, the gap in r²SCAN+rVV10 of a compound of Pb, Bi or Po can be far wider than the real one, as it is in PbTe and Bi₂Te₃.", "With spin–orbit coupling a gap in r²SCAN+rVV10 is usually too narrow, so it needn't be nearer the real one than the gap without."], "caution": "Some of these results are doubtful; see the notes after them.", "values": {"electron_frohlich_coupling": 0.277, "electron_polaron_binding_meV": 4.3, "electron_polaron_mass_m_e": 0.14, "hole_frohlich_coupling": 0.273, "hole_polaron_binding_meV": 4.2, "hole_polaron_mass_m_e": 0.14, "mean_longitudinal_polar_phonon_meV": 15}, "structure": {"cell": {"a": 4.363, "c": 42.3}, "sites": [["Pb", "3a", 0, 0, 0], ["Sb", "6c", 0, 0, 0.4265], ["Te", "6c", 0, 0, 0.132], ["Te", "6c", 0, 0, 0.2862]], "relaxed_in": "r²SCAN+rVV10", "starting_structure": "a calculated one from the Materials Project"}, "ground_state": {"method": "r²SCAN+rVV10", "program": "dft", "energy_above_hull_meV_per_atom": 7, "magnetic_order": "none"}, "notes_on_the_results": {"notes": ["ε∞ is 31.42 and ε₀ is 156, and 1/ε∞ − 1/ε₀, as a mean over directions, is 0.0244. The longitudinal polar modes that screen most lie between 11 and 17 meV.", "Electrons, at the zone-boundary point k = (0, 0, 1.5): the conductivity mass is 0.14, and α uses ⟨√m⟩² = 0.15. Summed over the polar modes, α is 0.28, and with a mean phonon of 15 meV the length √(ħ/2mω) is 41.4 Å. The polaron is bound by 4.3 meV, and its mass is 0.14. By direction and band, the masses run from about 0.10 to 0.33 or more, so one mass stands for them only roughly.", "Holes, at the zone-boundary point k = (0, 0, 1.5): the conductivity mass is 0.13, and α uses ⟨√m⟩² = 0.14. Summed over the polar modes, α is 0.27, and with a mean phonon of 15 meV the length √(ħ/2mω) is 42.0 Å. The polaron is bound by 4.2 meV, and its mass is 0.14. By direction and band, the masses run from about 0.10 to 0.32 or more, so one mass stands for them only roughly.", "With so narrow a calculated gap, ε∞ and a light band's mass can be far off, and the polarons' values with them.", "Spin–orbit coupling closes the gap in r²SCAN+rVV10, so these values, which leave it out, may be far off."]}, "run_times": {"this_property": ["r²SCAN+rVV10 finite-difference Γ-point phonons with their ground state (7 atoms, 196 k-points): 63 s on 16 vCPUs (Intel Xeon).", "r²SCAN DFPT permittivity and Born charges with their ground state (7 atoms, 196 k-points, 392-point k-mesh for the density and further k-points of its own for the field's response): 6.4 min on 4 vCPUs (Intel Xeon 6975P-C).", "r²SCAN+rVV10 single point with band energies, 3 runs (7 atoms, 98 k-points): from 25 s (bands at 17 k-points) to 39 s (bands at 56 k-points) on 4 vCPUs (Intel Xeon), summing to 97 s.", "Together these used 49 vCPU-minutes."]}}